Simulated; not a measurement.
{"formula": "La2Pt4AgZn3", "space_group": "P-4m2", "property": "electric field gradients and quadrupole couplings", "method": {"name": "r²SCAN", "program": "dft", "known_error": "These runs use's own PAW data, which differ from the ground state's."}, "notes": ["The gradients are for atoms at rest. Vzz is the tensor's principal value of largest size. A coupling is the size of eQVzz/h, for the isotope's tabulated quadrupole moment Q (Stone, IAEA, INDC(NDS)-0833, 2021). A site's number counts its element's sites in the structure's order.", "Spin–orbit coupling is left out, which can move the gradients at and beside Pt. In our tests it moved some heavy elements' by next to nothing, and Bi's in Bi₂Se₃ by over half."], "caution": "Some of these results are doubtful; see the notes after them.", "structure": {"cell": {"a": 4.15, "c": 11.334}, "sites": [["La", "2g", 0, 0.5, 0.2448], ["Pt", "1a", 0, 0, 0], ["Pt", "1b", 0.5, 0.5, 0], ["Pt", "2g", 0, 0.5, 0.6543], ["Ag", "1c", 0.5, 0.5, 0.5], ["Zn", "1d", 0, 0, 0.5], ["Zn", "2g", 0, 0.5, 0.8741]], "relaxed_in": "r²SCAN", "starting_structure": "a calculated one from the Alexandria database"}, "values": {"sites": {"La": {"Vzz_1e21_V_per_m2": 3.48, "asymmetry": 0.2, "isotope": "139La", "quadrupole_coupling_size_MHz": 17.4, "highest_NQR_line_MHz": 3.7}, "Pt1": {"Vzz_1e21_V_per_m2": 16.8, "asymmetry": 0.0, "Vzz_axis": "along c"}, "Pt2": {"Vzz_1e21_V_per_m2": 16.9, "asymmetry": 0.0, "Vzz_axis": "along c"}, "Pt3": {"Vzz_1e21_V_per_m2": -23.5, "asymmetry": 0.07, "Vzz_axis": "along c (towards a neighbouring Zn)"}, "Ag": {"Vzz_1e21_V_per_m2": 0.18, "asymmetry": 0.0}, "Zn1": {"Vzz_1e21_V_per_m2": -0.7, "asymmetry": 0.0, "isotope": "67Zn", "quadrupole_coupling_size_MHz": 2.08, "highest_NQR_line_MHz": 0.624}, "Zn2": {"Vzz_1e21_V_per_m2": -5.66, "asymmetry": 0.01, "isotope": "67Zn", "quadrupole_coupling_size_MHz": 16.7, "highest_NQR_line_MHz": 5.01}}}, "ground_state": {"method": "r²SCAN", "program": "dft", "energy_above_hull_meV_per_atom": 55, "magnetic_order": "none"}, "notes_on_the_results": {"notes": ["By Löwdin's projections in the DFT code, Pt1's d orbitals hold 9.20 electrons, and dxy + dx²−y² − (dxz + dyz)/2 − dz² is −0.03, with z along the axis of Vzz; Pt2's d orbitals hold 9.20 electrons, and dxy + dx²−y² − (dxz + dyz)/2 − dz² is −0.03, with z along the axis of Vzz; Pt3's d orbitals hold 9.21 electrons, and dxy + dx²−y² − (dxz + dyz)/2 − dz² is −0.01, with z along the axis of Vzz. These counts move charge from anions to cations, so they compare only between sites with like neighbours, and to about 0.03 electron. A positive imbalance makes Vzz more positive, but uneven p orbitals, which aren't counted, often outweigh it.", "The gradient at Pt1, Pt2 and Pt3 is what is left of large parts that cancel.", "At La, Ag, Zn1 and Zn2, a coarser mesh of k-points may change the gradient by up to a quarter, or by 0.04 × 10²¹ V/m² where it is small.", "We haven't compared a gradient at Pt1, Pt2 and Pt3 with measurement, so the known error doesn't cover it."]}, "run_times": {"this_property": ["r²SCAN single point with electric field gradients (10 atoms, 1,960 k-points): 3.2 min on 4 vCPUs (Intel Xeon).", "r²SCAN single point with electric field gradients on a coarser k-mesh as a check (10 atoms, 968 k-points): 96 s on 4 vCPUs (Intel Xeon).", "r²SCAN single point (10 atoms, 432 k-points): 43 s on 4 vCPUs (AMD EPYC).", "Together these used 22 vCPU-minutes."]}}